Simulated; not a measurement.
{"what": "the F 1s, Al 2p, In 3d and O 1s XPS lines at a defect", "defect": "a vacancy of O", "passivant": "F", "place": "2.0 Å into the amorphous Al₂O₃ from interface 1, amorphous InGaZnO₄ under amorphous Al₂O₃", "stack": "amorphous Al₂O₃ on amorphous InGaZnO₄", "series": ["XPS lines: the passivants of one O vacancy (at O122, a vacancy of O) in a stack of amorphous Al₂O₃ on amorphous InGaZnO₄, by the passivant", "XPS lines: F at the O vacancy of amorphous Al₂O₃ in a stack of amorphous Al₂O₃ on amorphous InGaZnO₄, by its depth at interface 1, amorphous InGaZnO₄ under amorphous Al₂O₃"], "model": "The clean cell has 270 atoms and is 11.0 × 11.0 Å in the plane. It repeats 14 Å of amorphous InGaZnO₄ and 11 Å of amorphous Al₂O₃, with no vacuum. The periodic stack has 14 Å of amorphous InGaZnO₄ and 11 Å of amorphous Al₂O₃, with two abrupt interfaces and no hydrogen. Both glasses were melted and quenched together, with walls to keep their cations from mixing, on the learned potential NEP89, and then annealed on the learned potential PET-MAD, while a restraint kept the layers from polarising along the normal. This one was chosen from 8 that r²SCAN relaxed, by their energies, gaps, built-in fields and odd coordinations. r²SCAN aged it by keeping whichever of 630 local disturbances lowered it, and relaxed its atoms and its period at a fixed area. The disorder of so small a cell leaves a built-in field of about 0.4 V/nm in the amorphous InGaZnO₄, in r²SCAN. It is one model of many possible local structures.", "method": "XPS binding energies by ΔSCF in VASP 6.6.1, with plane waves to 420 eV and PAW potentials, in the screened hybrid HSE06, the meta-GGA r²SCAN and the GGA PBEsol, each self-consistent. A binding energy is the total energy with one core electron taken from one atom, less the ground state's, with the atoms held. The valence electrons relax about the hole. The hole is spherical and has no spin, and the other core electrons are frozen, so there are no multiplets, spin–orbit splittings, satellites or widths. The structures were relaxed beforehand in our DFT code's HSE06. The runs have the one k-point (¼, ¼, ¼). The electron leaves the cell, and the hole's periodic images are removed by this study's own solution of Komsa and Pasquarello's model, with the layers' calculated optical permittivities. That leaves a lone hole at its nearest interface, with the thick layer on each side going on for ever, and with any layer of under 8.5 Å between them as it is. No layer has free carriers. The defect has the lowest form that a search found near its site, from starts that were built by rule or proposed by learned potentials. It's named as it was built, and its bonds show what it became. Only a few of the added and near atoms have a hole. Most near ones were picked for a bond to an added atom or for the largest change of their potential in our DFT code, so they aren't typical. Each charge has the spin that a search for lower electronic states found in our DFT code, and keeps it with the hole. Of the charges that stayed at the defect, those given are up to three that HSE06 has lowest as the Fermi level crosses the upper half of the gap of amorphous InGaZnO₄, with the one at its top, and the neutral one of a bare O vacancy. None under −4 was tried, and those over +4 only for some impurities and added protons. The defect's own images are removed by that model too, with static permittivities, and its cell is lined up with the clean stack at the far atoms. The PAW files are Al_GW, F, Ga_d, In_d, O and Zn. VASP's warning from BRMIX comes once, as a charged cell's run starts from neutral atoms' densities, and is harmless there. Where mixing didn't settle, a run went on by direct minimisation, and any error from FEXCP is that first try's.", "known_errors": "Against measurements, this study's HSE06 values (r²SCAN's at metals) were off on average by 0.32 eV (28.4%) in 55 shifts of atoms at interfaces or defects (with the right sign in 50 of the 51 of 0.3 eV or more), 0.33 eV (12.1%) in 16 shifts between layers (with the right sign in 16 of the 16 of 0.3 eV or more) and 0.42 eV (42% of a typical shift of 1 eV) in 38 lines counted from another element's or from a metal's Fermi level. Our marks are 25% with nine right signs in ten for each of the first two groups, and 0.5 eV for the third. By those, the first misses. Without GeO₂'s values, whose miss led us to change Ge's PAW file, the first group was 0.29 eV (26.6%) off, and the first misses. 49 more measured values have no calculated one. A measured peak's assignment to a bonding is itself often inferred, and some were measured on another shell, as Ga's and Ge's 3d. Of the shifts in the first two groups, In's 2 were 0.20 eV (41%) off, too small; O's 12 were 0.50 eV (32.1%) off. As a test of the frozen core, HSE06's shifts between gas molecules were set against all-electron ΔSCF in PySCF: F 1s was, on average over 9 shifts, 0.05 eV (3%) off, mostly too large; Al 2p was, on average over 2 shifts, 0.15 eV (12%) off; In 3d was, in one shift, within 0.01 eV (1%); O 1s was, on average over 15 shifts, 0.02 eV (1%) off. In r²SCAN, a cell of twice the area moved six shifts in three clean stacks by up to 0.04 eV (4% of a shift of 1 eV), and a 4 × 4 mesh of k-points by up to 0.01. A shift between two layers includes this model's interface dipole. Its error can only be judged from the band offsets, which have the functional's own error too. In our DFT code's HSE06 its barrier for holes from amorphous InGaZnO₄ into amorphous Al₂O₃, as a mean over its interfaces, is 1.21 eV (127%) under one laboratory's measurement, and has the opposite sign, so which side's band edge is the higher is probably wrong here. Over this study's defects the size checks average 0.02, 0.03 and 0.07 eV at charges 0, ±1 and ±2 (about 9, 3 and 6% of the initial-state changes), though far-reaching forms have none. At ±3 and ±4, where few have one, the correction for the defect's images averages 0.4 eV (25%). No higher charge has one, so those are the least sure. ", "conventions": "A shift is positive where the binding energy is higher, and counts from a layer's mean line in the clean stack: Al 2p and O 1s from that of the amorphous Al₂O₃ and In 3d and O 1s from that of the amorphous InGaZnO₄. A mean line is that of the layer's regular inner atoms, with their mean initial state and the mean screening of up to three of them. A shift's initial-state part is that of the core's Kohn–Sham level in the ground state, and its final-state part is the rest, which comes from how the hole is screened. Where both layers have an element, each atom's shift counts from the layer in which it lies. No shift between the two layers is given, since this model's interface dipole is probably far from a real stack's. Each binding energy is calculated as a difference from the same line in a gas, and put on an absolute scale by the measured F 1s at 694.23 eV in HF (as given in Huang, J. Chem. Theory Comput., 20, 7990, 2024), Al 2p at 79.33 eV in Al(C₅H₇O₂)₃ (as given in Schaaf, Lawrence Berkeley Laboratory preprint LBL-4176, 1975, on an old scale that is probably about 0.2 eV low) and O 1s at 539.9 eV in H₂O (as given in Huang, J. Chem. Theory Comput., 20, 7990, 2024). A shift uses no measured value. The valence edge of amorphous InGaZnO₄ is its bulk's, at the layer's middle in the clean stack, in each functional's own bands, and a crystal's includes spin–orbit coupling. Its distance from this cell's last filled level is our DFT code's, with r²SCAN's for PBEsol. A measurement from the Fermi level is higher by that level's height over the edge. An IAO charge is an atom's charge in our DFT code's intrinsic atomic orbitals, in HSE06, without the hole. Atoms keep their numbers in the clean stack. A depth counts from the plane that divides two layers, which an interface's own atoms can lie on either side of. Interface 1 is amorphous InGaZnO₄ under amorphous Al₂O₃. Interface 2 is amorphous InGaZnO₄ over amorphous Al₂O₃. Added atoms follow the last. A change is an atom's binding energy with the defect, less its own in the clean stack. Places in Å count from the defect's centre, with z across the layers.", "mean_lines_of_the_clean_stack": [{"line": "In 3d", "layer": "amorphous InGaZnO₄", "inner_atoms": 13, "of_which_a_hole_counts_in_the_mean": 3, "shift_eV": "the zero", "In 3d binding energy from the valence edge of amorphous InGaZnO₄, less that of gaseous InCl₃ from the vacuum, eV": {"HSE06": -11.09, "r²SCAN": -10.32, "PBEsol": -10.08}, "standard_deviation_of_their_initial_state_shifts_in_PBEsol_eV": 0.17, "slope_of_the_layer's_initial_state_shifts_along_z_in_PBEsol_eV_per_nm": -0.08, "part of the line that is screening by the other layers, in the continuum model, eV": 0.02}, {"line": "O 1s", "layer": "amorphous InGaZnO₄", "inner_atoms": 45, "of_which_a_hole_counts_in_the_mean": 3, "shift_eV": "the zero", "O 1s binding energy from the valence edge of amorphous InGaZnO₄, eV": {"HSE06": 527.74, "r²SCAN": 528.57, "PBEsol": 528.93}, "standard_deviation_of_their_initial_state_shifts_in_PBEsol_eV": 0.34, "slope_of_the_layer's_initial_state_shifts_along_z_in_PBEsol_eV_per_nm": -0.08, "part of the line that is screening by the other layers, in the continuum model, eV": 0.02}, {"line": "Al 2p", "layer": "amorphous Al₂O₃", "inner_atoms": 25, "of_which_a_hole_counts_in_the_mean": 3, "shift_eV": "the zero", "Al 2p binding energy on a scale that puts the mean O 1s line of the amorphous Al₂O₃ at 531 eV, eV": {"HSE06": 74.56, "r²SCAN": 74.51, "PBEsol": 74.42}, "standard_deviation_of_their_initial_state_shifts_in_PBEsol_eV": 0.38, "slope_of_the_layer's_initial_state_shifts_along_z_in_PBEsol_eV_per_nm": 0.22, "part of the line that is screening by the other layers, in the continuum model, eV": -0.04}, {"line": "O 1s", "layer": "amorphous Al₂O₃", "inner_atoms": 40, "of_which_a_hole_counts_in_the_mean": 3, "shift_eV": "the zero", "standard_deviation_of_their_initial_state_shifts_in_PBEsol_eV": 0.42, "slope_of_the_layer's_initial_state_shifts_along_z_in_PBEsol_eV_per_nm": 0.22, "part of the line that is screening by the other layers, in the continuum model, eV": -0.05}], "the_same_atoms_in_the_clean_stack": [{"atom": "Al183", "place": "3.6 Å into the amorphous Al₂O₃ from interface 1", "bonds_angstrom": {"O205": 1.747, "O220": 1.761, "O122": 1.766, "O199": 1.772}, "iao_charge": 1.34, "Al 2p shift, eV": {"HSE06": -0.43, "r²SCAN": -0.45, "PBEsol": -0.39}, "parts_of_PBEsol's_shift_eV": {"initial_state": -0.44, "final_state": 0.05}}, {"atom": "In25", "place": "0.6 Å into the amorphous Al₂O₃ from interface 1", "bonds_angstrom": {"O106": 2.138, "O225": 2.147, "O117": 2.16, "O122": 2.191, "O229": 2.22}, "iao_charge": 1.31, "In 3d shift, eV": {"HSE06": 0.11, "r²SCAN": 0.14, "PBEsol": 0.14}, "parts_of_PBEsol's_shift_eV": {"initial_state": -0.05, "final_state": 0.19}}, {"atom": "O225", "place": "0.4 Å into the amorphous Al₂O₃ from interface 1", "bonds_angstrom": {"Al146": 1.781, "Ga7": 1.819, "In25": 2.147}, "bond_angles_degrees": [110, 119, 129], "iao_charge": -0.83, "O 1s shift, eV": {"HSE06": -0.15, "r²SCAN": -0.21, "PBEsol": -0.21}, "parts_of_PBEsol's_shift_eV": {"initial_state": 0.37, "final_state": -0.58}}], "with_the_defect": [{"charge": "+1", "net_spin_moment_mu_B": 0, "Fermi levels at which our DFT code's HSE06 has it lowest of the charges that stayed at the defect, in eV over the valence edge of amorphous InGaZnO₄ where that layer comes nearest, in a gap of 2.62 eV": [0.0, 2.62], "place": "2.3 Å into the amorphous Al₂O₃ from interface 1", "new_bonds_angstrom": {"In25–F271": 2.3, "Zn44–O104": 2.28, "Al178–O259": 1.81, "Al183–F271": 1.73}, "broken_bonds_angstrom": {"Ga12–O259": 2.59}, "atoms_with_a_hole": [{"atom": "F271", "which": "added", "place": "2.3 Å into the amorphous Al₂O₃ from interface 1", "bonds_angstrom": {"Al183": 1.733, "In25": 2.304}, "bond_angles_degrees": [117], "iao_charge": -0.52, "F 1s binding energy on a scale that puts the mean O 1s line of the amorphous Al₂O₃ at 531 eV, eV": {"HSE06": 686.0, "r²SCAN": 686.04, "PBEsol": 685.82}}, {"atom": "Al183", "which": "bonded to the added F", "place": "3.7 Å into the amorphous Al₂O₃ from interface 1", "bonds_angstrom": {"F271": 1.733, "O205": 1.742, "O199": 1.743, "O220": 1.753}, "iao_charge": 1.4, "Al 2p shift, eV": {"HSE06": 0.28, "r²SCAN": 0.24, "PBEsol": 0.25}, "parts_of_PBEsol's_shift_eV": {"initial_state": 0.07, "final_state": 0.18}, "change_eV": {"HSE06": 0.71, "r²SCAN": 0.69, "PBEsol": 0.64}, "parts_of_PBEsol's_change_eV": {"initial_state": 0.52, "final_state": 0.12}}, {"atom": "In25", "which": "bonded to the added F", "place": "0.6 Å into the amorphous Al₂O₃ from interface 1", "bonds_angstrom": {"O106": 2.08, "O225": 2.136, "O117": 2.139, "O229": 2.164, "F271": 2.304}, "iao_charge": 1.33, "In 3d shift, eV": {"HSE06": 0.55, "r²SCAN": 0.57, "PBEsol": 0.53}, "parts_of_PBEsol's_shift_eV": {"initial_state": 0.33, "final_state": 0.2}, "change_eV": {"HSE06": 0.45, "r²SCAN": 0.43, "PBEsol": 0.39}, "parts_of_PBEsol's_change_eV": {"initial_state": 0.38, "final_state": 0.01}}, {"atom": "O225", "which": "2.6 Å from the defect's centre", "place": "0.4 Å into the amorphous Al₂O₃ from interface 1", "bonds_angstrom": {"Al146": 1.8, "Ga7": 1.828, "In25": 2.136}, "bond_angles_degrees": [110, 120, 127], "iao_charge": -0.82, "O 1s shift, eV": {"HSE06": 0.32, "r²SCAN": 0.24, "PBEsol": 0.2}, "parts_of_PBEsol's_shift_eV": {"initial_state": 0.82, "final_state": -0.62}, "change_eV": {"HSE06": 0.47, "r²SCAN": 0.45, "PBEsol": 0.41}, "parts_of_PBEsol's_change_eV": {"initial_state": 0.45, "final_state": -0.04}}], "near_atoms_angstrom": {"F271": [0.0, 0.0, 0.0], "Al183": [-0.26, 0.98, 1.41], "In25": [1.29, 0.91, -1.68], "O225": [1.34, -1.22, -1.82], "O205": [-0.12, 2.58, 0.75], "O220": [1.17, 0.68, 2.37], "O199": [-1.67, 0.36, 2.23], "Al146": [1.69, -2.22, -0.36], "O229": [2.38, 1.71, 0.0], "O115": [0.05, -2.95, -0.09], "O262": [-2.63, -1.41, 0.43], "O106": [-0.37, 1.88, -2.49], "Al157": [-1.6, -2.9, 0.5], "Al178": [-3.16, -0.67, -1.07], "O264": [-2.17, -1.05, -2.47], "O101": [-3.09, 1.11, -1.1], "O213": [2.02, -2.06, 2.07]}, "PBEsol's initial-state changes of the near atoms' lines, with no hole, eV": {"Al183 2p": 0.52, "In25 3d": 0.38, "O225 1s": 0.45, "O205 1s": 0.46, "O220 1s": 0.22, "O199 1s": 0.17, "Al146 2p": 0.44, "O229 1s": 0.38, "O115 1s": 0.2, "O262 1s": 0.18, "O106 1s": 0.26, "Al157 2p": 0.18, "Al178 2p": 0.46, "O264 1s": 0.29, "O101 1s": 0.3, "O213 1s": 0.43}}], "agreement_of_the_functionals_on_the_changes": {"margin": 0.1, "all methods": {"on_each_atom's_sign": {"agree": 3, "disagree": 0}, "on_each_pair's_order": {"agree": 2, "disagree": 0, "too_close_to_tell": 1}}, "r²SCAN against HSE06": {"on_each_atom's_sign": {"agree": 3, "disagree": 0}, "on_each_pair's_order": {"agree": 2, "disagree": 0, "too_close_to_tell": 1}, "mean_difference": -0.02, "mean_absolute_difference_as_percent_of_the_mean_size": 3.7, "mean_absolute_difference_in_changes_between_atoms_as_percent_of_their_mean_size": 0.0}, "PBEsol against HSE06": {"on_each_atom's_sign": {"agree": 3, "disagree": 0}, "on_each_pair's_order": {"agree": 2, "disagree": 0, "too_close_to_tell": 1}, "mean_difference": -0.0633, "mean_absolute_difference_as_percent_of_the_mean_size": 11.7, "mean_absolute_difference_in_changes_between_atoms_as_percent_of_their_mean_size": 3.8}}, "median minutes for one hole on 32 CPUs, with each functional starting from the last one's orbitals": {"PBEsol": 6.1, "r²SCAN": 5.7, "HSE06": 59.2}, "run_times": ["single points of the ground state in VASP, in PBEsol, then r²SCAN, then HSE06, 2 runs (270 atoms): 6,063 to 6,238 s each on 32 vCPUs (AMD EPYC).", "single points with a core hole in VASP, in PBEsol, then r²SCAN, then HSE06, 19 runs (270 atoms): 2,811 to 8,145 s each on 32 vCPUs (AMD EPYC, Intel Xeon)."]}